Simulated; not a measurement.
{"formula": "Sr2AlVO5", "space_group": "Ima2", "property": "band gap and magnetic moments under pressure", "method": {"name": "r²SCAN+U (U = 1 eV on V), from cells of slightly less and more volume with the shape and atoms relaxed, at 0 K", "program": "dft", "known_error": "In our tests of r²SCAN on nine mostly stiff crystals without moments, the gap's dE/d ln V was on average 1.0 eV from the measured one and its dE/dP 7 meV per GPa, though a soft crystal's error per GPa can be many times that, and those tests say nothing of a magnet's slopes."}, "notes": ["The remaining notes are on the crystal's structure and ground state.", "In our tests on oxides, the gap in r²SCAN with a U missed measured ones by 0.5 eV on average, and was about as often too wide as too narrow.", "r²SCAN+U can choose the wrong magnetic order, or give one to a crystal that really has none."], "caution": "Some of these results are doubtful; see the notes after them.", "structure": {"cell": {"a": 14.97, "b": 5.721, "c": 5.501}, "sites": [["Sr", "8c", 0.1136, 0.0183, 0], ["Al", "4b", 0.25, 0.5737, 0.023], ["V", "4a", 0, 0, 0.4948], ["O", "4b", 0.25, 0.6802, 0.3263], ["O", "8c", 0.0098, 0.7481, 0.2478], ["O", "8c", 0.1461, 0.0606, 0.4833]], "relaxed_in": "r²SCAN+U (U = 1 eV on V)", "starting_structure": "a guess, made by putting other elements into another crystal's structure, and relaxing or resizing it with learned potentials"}, "values": {"gap_slope_with_pressure_meV_per_GPa": -8.3, "gap_slope_with_log_volume_eV": 1.11, "least_direct_gap_slope_with_log_volume_eV": 0.93, "log_moment_slope_with_log_volume": 0.18, "hydrostatic_bulk_modulus_GPa": 133}, "ground_state": {"method": "r²SCAN+U", "program": "dft", "energy_above_hull_meV_per_atom": 0, "band_gap_eV": 1.09, "magnetic_order": "antiferromagnetic"}, "notes_on_the_results": {"notes": ["With 2% less and more volume (steps of 0.02 in ln V), and the shape and atoms relaxed, in the same magnetic order, the pressure changes by +2.78 and −2.56 GPa, which is a bulk modulus of 133 GPa. Each 1% of volume changes a by 0.46%, b by 0.26% and c by 0.28%.", "The r²SCAN+U gap changes by −22 meV when squeezed and by +22 meV when stretched, so dE/d ln V is 1.11 eV and dE/dP is −8.3 meV per GPa.", "The least direct gap changes by −19 meV when squeezed and by +18 meV when stretched, so its dE/d ln V is 0.93 eV and its dE/dP is −7.0 meV per GPa.", "The integral of the spin density's size, which is 0.23 μB per atom, changes by −0.37% when squeezed and by +0.36% when stretched, so d ln m/d ln V is 0.18.", "A slope of under 1 eV in the volume is within the method's error, so even its sign is unsure."]}, "run_times": {"this_property": ["r²SCAN+U relaxation in a fixed cell, 6 runs (18 atoms, 200 k-points, spin-polarised): from 41 s (1 step) to 87 s (4 steps) on 16 vCPUs (AMD EPYC), summing to 7.2 min.", "r²SCAN+U single point with band energies, 3 runs (18 atoms, 200 k-points, spin-polarised): from 29 s (bands at 28 k-points) to 39 s (bands at 48 k-points) on 16 vCPUs (AMD EPYC), summing to 99 s.", "Together these used 2.4 vCPU-hours."]}}